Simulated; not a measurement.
{"formula": "La3Zn22", "space_group": "I4_1/amd", "property": "orbital make-up of the electronic states", "method": {"name": "r²SCAN, with Löwdin's projections of the states", "program": "our DFT code", "known_error": "In our tests on 61 crystals, our DFT code and VASP agreed within 0.05 eV on a centre and 1 point on a share nine times in ten, but another choice of orbitals often changes a share by 10 to 60% of itself, and typically moves a centre by 0.1 eV, or by 0.3 for an early metal's d and 0.7 for a metal's p."}, "notes": ["Our DFT code projects the states on free atoms' orbitals, made orthogonal by Löwdin's method, and our own script averages over energy, so counts and shares are approximate.", "A shell's centre is the mean energy of the middle 80% of its filled states, over all its element's atoms, and its marks are the means around their 10% and 90% points. Its count includes its share of the bonds, so a formally empty shell has one too.", "In our tests against measurement (in arXiv:1505.05245 and arXiv:2007.11150), r²SCAN put the d states of Zn and Cd 1.6 to 3.2 eV too high.", "Energies are from the Fermi level, and states are counted down to −12 eV, or −17 for La 5d and Zn 3d. A shell may have gaps between its marks, so its centre is a mean and needn't be a level. Weight in a distant band can pull a mark far out, and the centre too.", "Densities of states are of both spins, and are converged to about 5%, except beside narrow peaks and in dips. Those at the Fermi level are averaged over about 0.1 eV, so beside a steep edge they take in its tail.", "The d shell of La is wide enough to take in part of the neighbours' states, so its weight in the filled states and at the Fermi level can be too high.", "The f shell of La is empty in the free atom, so its count is mixed in from other states, and its weight in the filled states and at the Fermi level depends much on the projection."], "caution": "Some of these results are doubtful; see the notes after them.", "values": {"filled_shells": {"La 5d": {"electrons_per_atom": 3.3, "centre_eV": -2.04, "lower_mark_eV": -6.4, "upper_mark_eV": -0.4}, "La 4f": {"electrons_per_atom": 0.2, "centre_eV": -1.53, "lower_mark_eV": -6.0, "upper_mark_eV": -0.2}, "Zn 3d": {"electrons_per_atom": 10.0, "centre_eV": -7.58, "lower_mark_eV": -8.3, "upper_mark_eV": -7.1}}, "states_at_the_fermi_level_per_eV_per_atom": 0.29, "mean_states_per_eV_per_atom_in_ranges_from_the_fermi_level": {"−1.5 to 0 eV": 0.39, "−0.3 to 0 eV": 0.34, "0 to 0.3 eV": 0.29, "0 to 1.5 eV": 0.26}, "shares_at_the_fermi_level_percent": {"La 5d": 32, "La 4f": 4, "Zn 3d": 2, "the rest": 62}, "states_at_the_fermi_level_per_eV_per_atom_of_its_element": {"La 5d": 0.78, "La 4f": 0.1, "Zn 3d": 0.006}}, "structure": {"origin_choice": 2, "cell": {"a": 8.87, "c": 21.203}, "sites": [["La", "4a", 0, 0.75, 0.125], ["La", "8e", 0, 0.25, 0.2532], ["Zn", "8c", 0, 0, 0], ["Zn", "16h", 0, 0.0217, 0.3773], ["Zn", "16h", 0, 0.1009, 0.7353], ["Zn", "16h", 0, 0.1039, 0.1154], ["Zn", "32i", 0.2336, 0.0059, 0.1886]], "relaxed_in": "r²SCAN", "starting_structure": "a calculated one from the Materials Project"}, "ground_state": {"method": "r²SCAN", "program": "our DFT code", "energy_above_hull_meV_per_atom": 0, "magnetic_order": "none"}, "notes_on_the_results": {"notes": ["Within 1.5 eV of the Fermi level the density of states, per eV and atom and averaged over about 0.1 eV, is highest (0.45) at −1.35 eV. Within 1.5 eV of the Fermi level it is lowest (0.17) at +0.60 eV.", "The rest of the states lies in shells that aren't named, such as most elements' outer s, or in no orbital, as between the atoms. At the Fermi level it is so large that the named shells are a poor description. Most metals' empty p shells aren't projected on, so their neighbours' counts and shares take in part of that weight."]}, "run_times": {"this_property": ["Our DFT code, r²SCAN single point with density of states (50 atoms, 5×5×5 k-mesh, 8×8×8 k-mesh for the density of states): 4.4 min on 16 vCPUs (AMD EPYC)."]}}